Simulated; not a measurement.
{"series": "Al(CH3)I2*, on the clean faces of conductors", "what_changes": "the face", "about": "These values are gathered from the members' own records, and the series may have further members that aren't given here. A pair of members is compared in the methods that have both. The methods disagree on it if two put it in opposite orders, each by more than any stated margin, and it's otherwise too close to tell if one is within that margin. Signs are counted likewise. A percentage is null where the mean size is within the margin. Agreement between methods doesn't show that they're right.", "quantities": [{"quantity": "the energy of Al(CH3)I2(g) → Al(CH3)I2*, in eV", "methods_and_checks": ["Plane-wave PAW DFT. rev-vdW-DF2 made the structures and vibrations, from starts that learned potentials proposed, and r²SCAN+rVV10, optB88-vdW and RPBE are single points on those structures. optB88-vdW is close kin to rev-vdW-DF2, so their agreement shows little, and RPBE has no dispersion, so it binds large fragments too weakly. A star marks what is adsorbed. Each fragment is alone in its cell on a clean face, where a film that grows is crowded and rough. Energies are electronic, with no zero-point energy unless they say so. Against 9 binding energies of H, O and small molecules on Ru, Rh and Ir, derived from measurements, the mean absolute error was 0.33 eV (29% of the mean size) in rev-vdW-DF2, 0.49 (43%) in r²SCAN+rVV10, 0.33 (29%) in optB88-vdW and 0.29 (25%) in RPBE. In rev-vdW-DF2, all of them were too strong. RPBE's error is mostly that of NH₃ and two alkanes, which it binds too weakly or not at all. In rev-vdW-DF2, 7 differences between them of over 0.2 eV (0.61 on average) were 25% off, and 100% had the right sign. So rev-vdW-DF2 missed our pass mark (0.2 eV and 25%, with differences under 50% off and 85% right in sign). Trends between faces are barely tested. No measured case had a halogen, a precursor or a large ligand, or was on Mo or a compound. In all 26 whole reactions that were checked against tabulated enthalpies (of metal halides, carbonyls and RuO₄), all four methods put the way from the gaseous precursor to the film too far uphill, by a mean 1.6 to 1.9 eV a molecule (47% to 57% of the mean size). Their spread doesn't show this error, and how it's shared among the steps is unknown."], "members": [{"member": "Al₃Sc(111)", "rev-vdW-DF2": -2.22, "r²SCAN+rVV10": -2.26, "optB88-vdW": -2.23, "RPBE": -1.12}, {"member": "Al₃Ta(110)", "rev-vdW-DF2": -2.2, "r²SCAN+rVV10": -2.31, "optB88-vdW": -2.17, "RPBE": -1.2}, {"member": "Al₃Ti(110)", "note": "In DFT 1 of its 5 starts didn't stay whole, and the lowest of those became Al(CH3)I* + I*, so this minimum may be a high and short-lived one, whose energy is no guide to how strongly the face binds it.", "rev-vdW-DF2": -2.01, "r²SCAN+rVV10": -2.09, "optB88-vdW": -1.99, "RPBE": -1.04}, {"member": "Cu(111)", "rev-vdW-DF2": -2.24, "r²SCAN+rVV10": -2.75, "optB88-vdW": -2.2, "RPBE": -0.86}, {"member": "D0₂₃-ZrAl₃(110)", "note": "In DFT 3 of its 5 starts didn't stay whole, and the lowest of those became Al(CH3)I* + I*, so this minimum may be a high and short-lived one, whose energy is no guide to how strongly the face binds it.", "rev-vdW-DF2": -2.0, "r²SCAN+rVV10": -2.08, "optB88-vdW": -1.98, "RPBE": -1.02}, {"member": "Mo(110)", "note": "It has a pose 0.41 eV lower in rev-vdW-DF2 that counts as broken, though its Al–I distance is only 3.44 Å, so its energy depends on where a bond is taken to end. In DFT 6 of its 7 starts didn't stay whole, and the lowest of those became Al(CH3)* + 2 I*, so this minimum may be a high and short-lived one, whose energy is no guide to how strongly the face binds it.", "rev-vdW-DF2": -4.16, "r²SCAN+rVV10": -4.55, "optB88-vdW": -4.02, "RPBE": -2.72}, {"member": "Mo(111)", "rev-vdW-DF2": -4.04, "r²SCAN+rVV10": -4.52, "optB88-vdW": -3.93, "RPBE": -2.79}, {"member": "γ-TiAl(110)", "note": "In DFT 2 of its 5 starts didn't stay whole, and the lowest of those became Al(CH3)I* + I*, so this minimum may be a high and short-lived one, whose energy is no guide to how strongly the face binds it.", "rev-vdW-DF2": -1.91, "r²SCAN+rVV10": -2.03, "optB88-vdW": -1.9, "RPBE": -1.0}, {"member": "η₂-CuAl(001)", "rev-vdW-DF2": -2.28, "r²SCAN+rVV10": -2.39, "optB88-vdW": -2.37, "RPBE": -1.29}, {"member": "θ-CuAl₂(001)", "rev-vdW-DF2": -1.94, "r²SCAN+rVV10": -1.91, "optB88-vdW": -2.03, "RPBE": -1.12}, {"member": "θ-CuAl₂(101)", "note": "In DFT 6 of its 7 starts didn't stay whole, and the lowest of those became Al(CH3)I* + I*, so this minimum may be a high and short-lived one, whose energy is no guide to how strongly the face binds it.", "rev-vdW-DF2": -1.68, "r²SCAN+rVV10": -1.88, "optB88-vdW": -1.71, "RPBE": -0.73}], "agreement": {"margin": 0.05, "all methods but RPBE": {"on_each_member's_sign": {"agree": 11, "disagree": 0}, "on_each_pair's_order": {"agree": 44, "disagree": 2, "too_close_to_tell": 9}}, "all methods": {"on_each_member's_sign": {"agree": 11, "disagree": 0}, "on_each_pair's_order": {"agree": 38, "disagree": 12, "too_close_to_tell": 5}}, "r²SCAN+rVV10 against rev-vdW-DF2": {"on_each_member's_sign": {"agree": 11, "disagree": 0}, "on_each_pair's_order": {"agree": 46, "disagree": 0, "too_close_to_tell": 9}, "mean_difference": -0.19, "mean_absolute_difference_as_percent_of_the_mean_size": 8.1, "mean_absolute_difference_in_changes_between_members_as_percent_of_their_mean_size": 24.9}, "optB88-vdW against rev-vdW-DF2": {"on_each_member's_sign": {"agree": 11, "disagree": 0}, "on_each_pair's_order": {"agree": 47, "disagree": 0, "too_close_to_tell": 8}, "mean_difference": 0.0136, "mean_absolute_difference_as_percent_of_the_mean_size": 2.2, "mean_absolute_difference_in_changes_between_members_as_percent_of_their_mean_size": 9.9}, "RPBE against rev-vdW-DF2": {"on_each_member's_sign": {"agree": 11, "disagree": 0}, "on_each_pair's_order": {"agree": 39, "disagree": 7, "too_close_to_tell": 9}, "mean_difference": 1.07, "mean_absolute_difference_as_percent_of_the_mean_size": 44.2, "mean_absolute_difference_in_changes_between_members_as_percent_of_their_mean_size": 27.2}}}]}